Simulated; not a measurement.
{"formula": "V4WMo3", "space_group": "Pmmm", "property": "electric field gradients and quadrupole couplings", "method": {"name": "r²SCAN", "program": "dft", "known_error": "In our tests on 74 crystals, 83 quadrupole couplings of various elements lay typically 10% from the measured ones, and within 25% four times in five, though small ones can be far off."}, "notes": ["Spin–orbit coupling is left out, which can move the gradients at and beside W. In our tests it moved some heavy elements' by next to nothing, and Bi's in Bi₂Se₃ by over half."], "caution": "Some of these results are doubtful; see the notes after them.", "values": {"sites": null}, "structure": {"cell": {"a": 3.062, "b": 4.326, "c": 8.646}, "sites": [["V", "1a", 0, 0, 0], ["V", "1c", 0, 0, 0.5], ["V", "2r", 0, 0.5, 0.2512], ["W", "1f", 0.5, 0.5, 0], ["Mo", "1h", 0.5, 0.5, 0.5], ["Mo", "2s", 0.5, 0, 0.2494]], "relaxed_in": "r²SCAN", "starting_structure": "a calculated one from the Alexandria database"}, "ground_state": {"method": "r²SCAN", "program": "dft", "energy_above_hull_meV_per_atom": 3, "magnetic_order": "none"}, "notes_on_the_results": {"notes": ["The gradients are for atoms at rest. Vzz is the tensor's principal value of largest size, in 10²¹ V/m², and η its asymmetry. C_Q is the size of eQVzz/h, for ⁵¹V, which has spin 7/2 and Q = −52 mb (Stone, IAEA, INDC(NDS)-0833, 2021). A site's number counts its element's sites in the structure's order. None is given as a value, since a gradient at V didn't settle.", "At V1, Vzz = +0.92 along c and η = 0.84, so ⁵¹V has C_Q = 1.16 MHz and its highest NQR line at 0.230 MHz. A coarser mesh of k-points changes it by 6%.", "The gradient at V2 didn't settle, since its Vzz of about +0.14 changes by 0.09 on a coarser mesh of k-points.", "At V3, Vzz = −0.46 along c and η = 0.94, so ⁵¹V has C_Q = 0.583 MHz and its highest NQR line at 0.113 MHz. A coarser mesh of k-points changes it by 6%.", "By Löwdin's projections, V1's d orbitals hold 3.95 electrons, and dxy + dx²−y² − (dxz + dyz)/2 − dz² is +0.04, with z along the axis of Vzz; V3's d orbitals hold 3.93 electrons, and dxy + dx²−y² − (dxz + dyz)/2 − dz² is −0.02, with z along the axis of Vzz. These counts move charge from anions to cations, so they compare only between sites with like neighbours, and to about 0.03 electron. A positive imbalance makes Vzz more positive, but uneven p orbitals, which aren't counted, often outweigh it.", "Vzz at other sites: W −3.38, Mo1 +0.45, Mo2 +0.56. Vzz at Mo1 is unsure, since it changes much with the k-points.", "At another element's site that isn't called unsure, a coarser mesh of k-points may change the gradient by up to a quarter, or by 0.04 × 10²¹ V/m² where it is small."]}, "run_times": {"this_property": ["r²SCAN single point with electric field gradients, 2 runs (8 atoms): 15 s (1,632 k-points) and 21 s (3,458 k-points) on 16 vCPUs (AMD EPYC).", "r²SCAN single point (8 atoms, 704 k-points): 25 s on 4 vCPUs (AMD EPYC).", "Together these used 11 vCPU-minutes."]}}